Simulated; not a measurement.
{"formula": "Y5Ru2Te2", "space_group": "Cmcm", "property": "Bader charges", "method": {"name": "r²SCAN+rVV10, with Bader's analysis of the density", "program": "our DFT code", "known_error": "In our tests on over 100 crystals, our DFT code's and VASP's mean charges of an element differed by 0.01 e in the median, and by about 0.3 e at most, in perchlorates, where our DFT code's match a calculation with all the electrons."}, "notes": ["Sites are numbered by element in the order of the structure's list, and are given only where an element's atoms differ by 0.05 e or more.", "A Bader charge is not an oxidation state: in a salt it's usually smaller, and in an alloy it also counts how the atoms share the space.", "Our own script averages the atoms' charges, and gives any maximum of the density on a bond between two like atoms of a non-metal or metalloid to those atoms.", "The values leave out spin–orbit coupling."], "caution": "Some of these results are doubtful; see the notes after them.", "structure": {"cell": {"a": 3.954, "b": 15.532, "c": 15.112}, "sites": [["Y", "4c", 0, 0.1092, 0.25], ["Y", "8f", 0, 0.2422, 0.6282], ["Y", "8f", 0, 0.4642, 0.1232], ["Ru", "4c", 0, 0.3116, 0.25], ["Ru", "4c", 0, 0.9212, 0.25], ["Te", "8f", 0, 0.1182, 0.0375]], "relaxed_in": "r²SCAN+rVV10", "starting_structure": "a calculated one from the Open Quantum Materials Database"}, "values": {"mean_charges_e": null}, "ground_state": {"method": "r²SCAN+rVV10", "program": "our DFT code", "energy_above_hull_meV_per_atom": 32, "magnetic_order": "antiferromagnetic", "kind_of_order_is_decided_in_this_method": false}, "notes_on_the_results": {"notes": ["A run for this analysis departs from the ground state's: a moment differs by 0.18 μB. So one of the two isn't converged, or they are in different states. For that reason its figures, which follow, don't count as the crystal's values.", "Bader charges, in e, as each element's mean: Y +1.43, Ru −2.02 and Te −1.55.", "Where an element's atoms differ, their charges by site are: Y1 +1.04, Y2 +1.51, Y3 +1.54, Ru1 −2.08 and Ru2 −1.95.", "The atoms' regions have mean volumes, in Å³, of: Y 18.6, Ru 29.0 and Te 40.6.", "The remaining notes are on the crystal's structure and ground state.", "Another structure of this formula, one from Alexandria in space group Cmce, lies 12 meV per atom below the crystal.", "The magnetic order is undecided, since the lowest states are too close to rank with confidence. DFT often gives a metal weak moments that the real one lacks, so this one's may not be real."]}, "run_times": {"this_property": ["Our DFT code, r²SCAN+rVV10 single point with Bader charges, 2 runs (36 atoms, 120 k-points, spin-polarised): 7.9 to 11 min each on 16 vCPUs (Intel Xeon)."]}}